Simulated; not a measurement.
{"formula": "Ag2CuNpO6", "space_group": "C2/m", "property": "a calculation that gave no result", "of": {"calculation": "the spins' linear response", "settings": {"transition": "Curie", "functional": "r2SCAN"}}, "method": {"name": "the spins' linear response, for the crystal as relaxed in r²SCAN+U (U = 3 eV on Cu)", "program": "dft"}, "notes": ["The remaining notes are on the crystal's structure and ground state.", "r²SCAN+U can choose the wrong magnetic order, or give one to a crystal that really has none."], "caution": "The crystal's structure or ground state is in some doubt; see the notes after the results.", "structure": {"cell": {"a": 10.691, "b": 5.526, "c": 4.916, "beta": 114.63}, "sites": [["Ag", "4i", 0.2314, 0, 0.685], ["Cu", "2a", 0, 0, 0], ["Np", "2d", 0, 0.5, 0.5], ["O", "4i", 0.3273, 0, 0.1827], ["O", "8j", 0.0756, 0.2319, 0.2971]], "relaxed_in": "r²SCAN+U (U = 3 eV on Cu)", "starting_structure": "a calculated one from the Alexandria database"}, "ground_state": {"method": "r²SCAN+U", "program": "dft", "energy_above_hull_meV_per_atom": 78, "magnetic_order": "ferrimagnetic", "kind_of_order_is_decided_in_this_method": false}, "notes_on_the_results": {"notes": ["The calculation in r²SCAN gave no ordering temperature. The response leaves out the U with which the crystal was relaxed. In this calculation the moments die, so there is nothing to couple.", "The remaining notes are on the crystal's structure and ground state.", "The magnetic order is undecided, since the lowest states are too close to rank with confidence.", "The crystal comes out as a metal with its U, which suits insulators: a U favours moments, and an order of charges or orbitals that would open a gap can be missed."]}, "run_times": {"this_calculation": ["r²SCAN single point (10 atoms, 135 k-points, spin-polarised, light settings): 38 s on 4 vCPUs (AMD EPYC)."]}}